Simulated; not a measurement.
{"material": "amorphous Si₂N₂O", "defect": "Au in place of Si", "method": "These results are calculated by density functional theory, in the hybrid HSE06 unless a key names another functional. The film is modelled by 6 periodic cells, with no surface, which were chosen from 32 for a low energy, a wide gap and few dangling bonds. First the learned potential PET-MAD-S 1.6 quenched 1 from the melt at about 60 K/ps, with springs to keep hot anions from pairing; learned NEP potentials quenched 5 from the melt at about 4 K/ps and a chosen density, with springs against gas molecules, and the learned PET-MAD-S 1.6 annealed those. r²SCAN then aged each by keeping whichever of over 100 local disturbances lowered it, and r²SCAN+rVV10 relaxed it to zero stress. Plain r²SCAN then relaxed its atoms once more. Each site is a random Si atom of a cell. The film only relaxes about the defect, and isn't melted or annealed with it, so an impurity that was there during growth may be bonded otherwise. Our plane-wave PAW DFT code relaxed each charge at fixed volume and spin, first in r²SCAN (500 eV) from distorted starts and from the neighbouring charges' structures, and then in HSE06 (450 eV) from the best of those, at the k-point (¼, ¼, ¼), with Γ too for the band edges. Spin–orbit coupling and zero-point motion are left out. Charged cells have Kumagai and Oba's correction, and vertical levels that of Gake et al., both in our own code, with the film's dielectric constants from perturbation theory in r²SCAN, at Γ in one to three of its cells.", "known_error": "In our tests, mostly on vacancies, H and main-group guests in oxides and nitrides, a site's thermodynamic level in HSE06 moved by 0.05 eV in VASP at the same structures (root mean square), by 0.2 in a cell four times as large, and by 0.2 with 60% more starts, which moved a mean of six sites by 0.1. Most hardly moved, and a few by 1 eV or more. Those starts moved HSE06's vertical levels by 0.4 eV, and formation energies in both HSE06 and r²SCAN by 0.2, apart from two sites in Si₃N₄. Where we compared them, HSE06's gaps of such cells lay from about 1.5 eV under measured ones (SiO₂ and AlN) to about 1 over (Nb₂O₅), so whether a level near an edge is in a real film's gap isn't settled.", "check_against_measurements": "We found no measured level of an identified defect in an amorphous nitride. In HSE06, eleven vertical levels in amorphous oxides were 0.9 eV from measured absorption, photoemission and detrapping energies (root mean square), which misses our bar of 0.6, though an absorption also has the attraction that these leave out. The error in a change was 1.2 eV, against 2.1 for predicting none. HSE06's thermodynamic levels in two silicate glasses failed against redox potentials in melts: under 80% of pairs were in order, and changes were worse than predicting none. A melt compensates each charge and these cells don't, and the errors follow the defect's charge, by about 1 eV for each unit.", "definitions": "A level is the Fermi level at which two relaxed charges are equal in energy, whatever barrier lies between them. A vertical level keeps the atoms of its first charge, and has no attraction between electron and hole. Each method's edges are its own highest filled and lowest empty levels of the same cell with nothing added. They can be tail states, and they and the film's own traps can lie on the miscoordinated atoms that a fast quench leaves. U is the level at which a charge gains an electron less that at which it loses one. It is given only at sites where every carrier is on or beside the defect, and the spin on the Au changes in both steps with no bond between anions made or broken, so its mean needn't be the difference of the mean levels. A carrier counts as spread if under about half of it lies in a sphere of 15 atoms' volume. So small a cell can't hold a shallow, hydrogen-like state. A state with no unpaired electron is spin-restricted. Each method has its own state of each charge, which is the lowest that it found, except that one with a spread carrier has to be 0.7 eV lower to count, and one with a carrier trapped elsewhere 0.5 eV. Charges that weren't tried can be lower, as the film itself can trap further carriers. A bond is any contact within 0.45 Å of the covalent radii's sum that no third atom bridges at over 80°. Formation energies have the Fermi level at the method's own valence edge, and exchange atoms with fcc Au and Si. They leave out what the glass itself gained, where undoing the defect shows a gain. If the Au held all the change, its formal valence would be the charge plus 4. An atom's spin or share is that in its Voronoi cell.", "charges_tried": ["0", "−1", "−2"], "charges_left_out_as_too_large_for_the_cell": ["−3"], "site": "1 of 6", "place_angstrom": [-0.01, 8.1, 9.4], "bonds_of_the_Si_that_was_there_in_r2scan": "N at 1.72, N at 1.75, N at 1.77, N at 1.77 Å", "the_host_cells_atoms_by_number_of_bonds_in_r2scan": {"N": {"3": 44}, "O": {"2": 22}, "Si": {"4": 44}}, "structure_before_relaxing_made_from_the_r2scan_host": {"lattice_angstrom": [[11.022, -0.137, 0.061], [-0.137, 10.921, 0.035], [0.061, 0.035, 10.791]], "positions_angstrom": {"N1": [3.45, 0.89, 3.95], "N2": [7.99, 3.3, 9.17], "N3": [1.53, 9.65, 4.34], "N4": [6.12, 5.06, 7.89], "N5": [3.49, 0.44, 9.02], "N6": [10.26, 2.83, 3.14], "N7": [5.55, 7.4, 6.23], "N8": [6.37, 1.04, 4.39], "N9": [5.03, 4.61, 10.49], "N10": [3.64, 9.05, 10.58], "N11": [4.93, 0.68, 6.58], "N12": [4.88, 2.7, 8.5], "N13": [4.54, 2.79, 2.05], "N14": [6.62, 2.12, 0.44], "N15": [1.38, 8.79, 1.58], "N16": [0.16, 9.2, 6.72], "N17": [6.08, 4.74, 2.17], "N18": [4.64, 6.94, 9.14], "N19": [0.5, 1.02, 10.42], "N20": [4.67, 9.4, 4.94], "N21": [1.73, 7.89, 9.53], "N22": [10.86, 1.03, 7.78], "N23": [0.22, 6.28, 5.93], "N24": [6.95, 2.76, 6.6], "N25": [2.53, 2.38, 7.16], "N26": [7.3, 9.43, 4.46], "N27": [10.36, 9.59, 9.31], "N28": [8.84, 5.11, 7.34], "N29": [10.56, 7.89, 3.03], "N30": [3.05, 0.75, 0.91], "N31": [2.53, 7.8, 6.18], "N32": [8.3, 6.75, 2.13], "N33": [10.37, 7.36, 0.24], "N34": [9.1, 0.98, 10.05], "N35": [9.21, 7.87, 5.26], "N36": [0.75, 1.43, 5.12], "N37": [8.6, 5.72, 10.04], "N38": [2.05, 6.96, 3.7], "N39": [0.64, 3.85, 7.04], "N40": [9.26, 0.19, 4.24], "N41": [9.79, 4.44, 0.94], "N42": [3.1, 6.57, 0.95], "N43": [4.09, 9.12, 7.78], "N44": [10.11, 7.2, 8.21], "O45": [8.88, 10.09, 6.84], "O46": [9.87, 9.85, 1.2], "O47": [10.54, 3.34, 9.5], "O48": [2.37, 10.61, 6.56], "O49": [6.84, 0.93, 8.58], "O50": [6.06, 7.17, 3.55], "O51": [3.49, 4.93, 3.18], "O52": [5.25, 3.57, 4.64], "O53": [3.29, 4.76, 8.22], "O54": [2.64, 5.07, 5.75], "O55": [0.96, 5.16, 2.22], "O56": [7.74, 3.3, 3.99], "O57": [2.48, 2.73, 9.91], "O58": [1.22, 2.88, 1.32], "O59": [0.76, 0.7, 2.84], "O60": [7.61, 0.08, 2.02], "O61": [5.17, 0.2, 2.26], "O62": [9.73, 3.52, 5.61], "O63": [5.55, 10.76, 10.72], "O64": [5.86, 6.99, 0.84], "O65": [9.43, 5.41, 3.97], "O66": [7.38, 7.38, 8.23], "Si67": [5.92, 6.76, 7.84], "Si68": [9.25, 3.81, 4.11], "Si69": [10.39, 4.69, 6.56], "Si70": [5.65, 3.52, 0.91], "Si71": [5.9, 1.73, 7.52], "Si72": [6.59, 2.67, 4.93], "Si73": [6.59, 6.4, 2.18], "Si74": [6.31, 0.56, 1.16], "Si75": [4.82, 4.06, 3.15], "Si76": [1.79, 0.45, 4.12], "Si77": [10.37, 7.54, 6.53], "Si78": [3.89, 10.71, 10.58], "Si79": [7.62, 0.06, 3.66], "Si80": [3.29, 2.1, 8.67], "Si81": [8.79, 9.6, 5.28], "Si82": [3.92, 1.23, 2.32], "Si83": [9.26, 6.14, 0.75], "Si84": [4.81, 4.37, 8.78], "Si85": [4.87, 0.24, 4.88], "Si86": [9.22, 4.12, 10.12], "Si87": [6.03, 8.3, 4.73], "Si88": [10.08, 10.69, 10.61], "Si89": [1.87, 6.44, 5.35], "Si90": [4.15, 8.36, 6.25], "Si91": [1.65, 9.28, 5.99], "Si92": [9.28, 7.0, 3.66], "Si93": [0.86, 2.12, 6.69], "Si94": [7.5, 4.04, 7.65], "Si95": [10.61, 1.26, 3.86], "Si96": [2.34, 4.12, 7.06], "Si97": [3.67, 10.72, 7.55], "Si98": [4.69, 6.29, 10.82], "Si99": [10.53, 1.73, 9.34], "Si100": [10.69, 8.48, 1.47], "Si101": [2.33, 8.04, 0.41], "Si102": [8.66, 6.42, 8.5], "Si103": [7.6, 1.76, 9.76], "Si104": [0.05, 3.86, 1.82], "Si105": [10.28, 10.24, 7.7], "Si106": [1.23, 8.39, 3.25], "Si107": [1.76, 1.75, 0.3], "Si108": [2.42, 5.86, 2.42], "Si109": [3.47, 8.23, 9.07], "Au110": [-0.01, 8.1, 9.4]}}, "gap_in_hse06_ev": 5.14, "gap_in_r2scan_ev": 4.16, "levels": [{"charges": "0/−1", "above_valence_edge_in_hse06_ev": 1.65, "below_conduction_edge_in_hse06_ev": 3.49, "above_valence_edge_in_r2scan_ev": 1.18}, {"charges": "−1/−2", "above_valence_edge_in_hse06_ev": 2.94, "below_conduction_edge_in_hse06_ev": 2.2, "above_valence_edge_in_r2scan_ev": 2.39}], "vertical_levels": [{"from_charge": "0", "to_charge": "−1", "above_valence_edge_in_hse06_ev": 2.4, "below_conduction_edge_in_hse06_ev": 2.74}, {"from_charge": "−1", "to_charge": "0", "above_valence_edge_in_hse06_ev": 0.96, "below_conduction_edge_in_hse06_ev": 4.18}, {"from_charge": "−1", "to_charge": "−2", "above_valence_edge_in_hse06_ev": 3.77, "below_conduction_edge_in_hse06_ev": 1.36}, {"from_charge": "−2", "to_charge": "−1", "above_valence_edge_in_hse06_ev": 2.08, "below_conduction_edge_in_hse06_ev": 3.05}], "u_by_charge_in_hse06_ev": {"−1": 1.29}, "states_in_hse06": [{"charge": "0", "unpaired_electrons": 1, "carriers": "on or beside the defect", "lowest_of_the_charges_tried_at_fermi_levels": "below 1.65 eV", "formation_energy_in_r2scan_ev": 8.25, "bonds_of_the_added_Au": "N at 1.90, N at 1.97, N at 2.04, N at 2.36 Å", "atoms_with_most_spin": [{"atom": "N33", "spin": 0.45, "from_the_added_atom_angstrom": 2.4, "bonds": "Si at 1.66, Si at 1.69, Au at 2.36 Å"}, {"atom": "Au110", "spin": 0.27}], "other_minima": [{"uncorrected_energy_over_this_in_hse06_ev": 0.22, "unpaired_electrons": 1}, {"uncorrected_energy_over_this_in_hse06_ev": 0.45, "unpaired_electrons": 3, "carriers": "some trapped elsewhere in the film"}, {"uncorrected_energy_over_this_in_hse06_ev": 0.62, "unpaired_electrons": 3, "carriers": "some away from the defect"}], "unpaired_electrons_tried_in_either_method": [1, 3], "starts": {"HSE06": 7, "r²SCAN": 17}, "largest_force_ev_per_angstrom": 0.02, "relaxed_positions_of_atoms_that_moved_over_0.15_angstrom": {"N16": [0.07, 9.28, 6.61], "N21": [2.07, 7.78, 9.64], "N27": [10.0, 9.67, 9.15], "N33": [10.57, 7.12, 0.47], "N42": [3.23, 6.53, 1.06], "N44": [9.91, 7.35, 8.05], "O45": [8.75, 10.14, 6.69], "O46": [9.94, 9.77, 1.09], "Si101": [2.5, 8.0, 0.53], "Si105": [10.11, 10.31, 7.58], "Si109": [3.7, 8.24, 9.15], "Au110": [0.29, 8.25, 9.15]}}, {"charge": "−1", "unpaired_electrons": 0, "carriers": "on or beside the defect", "lowest_of_the_charges_tried_at_fermi_levels": "above 1.65 eV and below 2.94 eV", "formation_energy_in_r2scan_ev": 9.43, "correction_included_in_hse06_ev": 0.12, "bonds_of_the_added_Au": "N at 1.90, N at 1.97, N at 2.03 Å", "other_minima": [{"uncorrected_energy_over_this_in_hse06_ev": 0.34, "unpaired_electrons": 2}], "unpaired_electrons_tried_in_either_method": [0, 2], "starts": {"HSE06": 2, "r²SCAN": 16}, "largest_force_ev_per_angstrom": 0.027, "relaxed_positions_of_atoms_that_moved_over_0.15_angstrom": {"N16": [-0.03, 9.33, 6.42], "N19": [0.52, 0.92, 10.28], "N21": [2.11, 7.75, 9.6], "N22": [10.73, 1.09, 7.68], "N27": [10.05, 9.67, 9.1], "N29": [10.56, 8.01, 3.12], "N33": [10.54, 7.05, 0.51], "N35": [9.04, 7.81, 5.19], "N42": [3.22, 6.52, 1.05], "N44": [9.94, 7.36, 8.04], "O45": [8.69, 10.14, 6.7], "O46": [9.95, 9.73, 1.06], "O58": [1.11, 2.77, 1.26], "Si77": [10.26, 7.59, 6.41], "Si101": [2.47, 7.99, 0.5], "Si105": [10.09, 10.31, 7.53], "Si109": [3.71, 8.24, 9.16], "Au110": [0.36, 8.28, 9.08]}}, {"charge": "−2", "unpaired_electrons": 1, "carriers": "on or beside the defect", "lowest_of_the_charges_tried_at_fermi_levels": "above 2.94 eV", "formation_energy_in_r2scan_ev": 11.82, "correction_included_in_hse06_ev": 0.77, "bonds_of_the_added_Au": "N at 1.96, N at 2.08, N at 2.10 Å", "atoms_with_most_spin": [{"atom": "Au110", "spin": 0.41}, {"atom": "N21", "spin": 0.2, "from_the_added_atom_angstrom": 2.0, "bonds": "Si at 1.71, Si at 1.74, Au at 1.96 Å"}, {"atom": "N44", "spin": 0.18, "from_the_added_atom_angstrom": 2.1, "bonds": "Si at 1.63, Si at 1.65, Au at 2.10 Å"}], "unpaired_electrons_tried_in_either_method": [1], "starts": {"HSE06": 1, "r²SCAN": 13}, "largest_force_ev_per_angstrom": 0.028, "relaxed_positions_of_atoms_that_moved_over_0.15_angstrom": {"N16": [-0.05, 9.34, 6.41], "N18": [4.81, 6.92, 9.18], "N19": [0.51, 0.93, 10.27], "N21": [2.15, 7.58, 9.58], "N22": [10.72, 1.1, 7.68], "N27": [9.94, 9.72, 9.12], "N29": [10.57, 8.02, 3.1], "N33": [10.53, 7.06, 0.51], "N35": [9.05, 7.81, 5.18], "N42": [3.24, 6.52, 1.07], "N44": [10.02, 7.29, 8.03], "O45": [8.67, 10.15, 6.69], "O46": [9.95, 9.76, 1.08], "O58": [1.11, 2.77, 1.25], "Si77": [10.26, 7.58, 6.42], "Si105": [10.06, 10.31, 7.56], "Si109": [3.68, 8.2, 9.15], "Au110": [0.42, 8.42, 9.15]}}]}